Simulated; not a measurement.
{"formula": "ScRuZn", "space_group": "Imma", "property": "optical response and colour of a metal", "method": {"name": "r²SCAN", "program": "dft", "known_error": "In our tests on 21 metals, its reflectance near 633 nm missed the measured one by 4 percentage points in the median, but by 19 to 28 in copper, TiN and AuAl₂, and in an earlier test by 38 in VN."}, "notes": ["The spectrum is that of independent particles, without local fields or spin–orbit coupling. The free electrons' damping isn't calculated, but taken as 0.1 eV. The transitions between bands are smeared by 0.1 eV, and their lifetimes, which would smooth peaks and dips, are left out.", "A reflectance is a flat surface's at normal incidence, and the colour is that of its mirror reflection in daylight. They and ε are means over polarisations. The film is free-standing and has that mean ε, and the sunlight is AM1.5G. The sphere is far smaller than the wavelength, and a value for a range is a mean over photon energy.", "These are the figures of the magnetic order that is given, and can change much with that order. The plasma energy and colour can be far off if the moments are false.", "The lowest plasmon is taken as the first energy at which ε₁ rises through zero with an ε₂ under 2, or under 5 if that zero is sharp. The strongest peak of energy loss can lie far higher. Over 8 eV ε₁ often grazes zero, so the plasmon can be many eV wide, and another zero could have counted. Its energy hasn't been tested against measurement."], "caution": "The crystal's structure or ground state is in some doubt; see the notes after the results.", "values": {"unscreened_plasma_energy_of_free_electrons_eV": 4.35, "least_unscreened_plasma_energy_over_polarisations_eV": 4.22, "polarisation_of_plasmon_and_onset": "none, as they are those of the mean ε", "lowest_plasmon_eV": 15.33, "interband_onset_eV": null, "reflectance_percent": {"450 nm": 54, "550 nm": 58, "633 nm": 60, "650 nm": 61}, "permittivity_at_633_nm": {"ε1": -5.2, "ε2": 22}, "interband_ε2": {"0.5 eV": 61, "0.75 eV": 42, "1 eV": 34, "1.25 eV": 33, "1.5 eV": 32, "2 eV": 21, "3 eV": 15, "5 eV": 6.9}, "plasmonic_quality_−ε1/ε2_at_633_nm": 0.24, "colour_CIELAB": {"L*": 81, "a*": 1, "b*": 3, "C*": 3}, "sunlight_absorbed_by_an_opaque_piece_percent": 38, "daylight_through_a_10_nm_film_percent": 22, "width_of_hyperbolic_range_eV": 0.0, "absorption_of_a_small_sphere_in_water_um2_per_um3": {"400 to 700 nm": 15, "700 to 1350 nm": 4.5}, "mean_interband_ε2_from_800_to_2500_nm": 38}, "structure": {"cell": {"a": 4.996, "b": 5.286, "c": 7.323}, "sites": [["Sc", "4e", 0, 0.25, 0.6312], ["Ru", "4a", 0, 0, 0], ["Zn", "4c", 0.25, 0.25, 0.25]], "relaxed_in": "r²SCAN", "starting_structure": "a calculated one from the Alexandria database"}, "ground_state": {"method": "r²SCAN", "program": "dft", "energy_above_hull_meV_per_atom": 51, "magnetic_order": "ferromagnetic", "kind_of_order_is_decided_in_this_method": false}, "notes_on_the_results": {"notes": ["The free electrons' plasma energy is 4.35 eV (4.2 along a, 4.4 along b and 4.4 along c). With the transitions between bands, the lowest plasmon lies at 15.33 eV, where the mean ε₁ rises through zero and ε₂, with the free electrons' part, is 1.1.", "The mean ε₂ of the transitions between bands is already over 1 at 0.3 eV, the lowest energy that is looked at, so no onset is given. A clear window, in which it stays under 1 just above the plasmon, is looked for only where the plasmon lies under 5 eV.", "At 633 nm, by axis, ε is 1.3 + 23i along a, −5.7 + 19i along b and −11 + 23i along c. Depending on the polarisation, it reflects 55% along a, 59% along b and 66% along c, a contrast of 11 points.", "The absorption of a small sphere of it in water has no strong, clear peak between 0.5 and 5 eV, but rises to 78 μm² per μm³ by 5 eV. The sphere's plasmon needs ε₁ near −3.5 and a small ε₂.", "From 1.12 eV to 2.25 eV, ε₁ is negative for one polarisation and positive for another, and that is the widest of several such stretches. But to count as hyperbolic it has to be larger in size than ε₂ in both, and no such range is 0.05 eV wide. Within that stretch it comes nearest at 1.43 eV, where ε is 5.5 + 29i along a, −5.8 + 30i along b and −7.6 + 41i along c.", "The remaining notes are on the crystal's structure and ground state.", "The magnetic order is undecided, since the lowest states are too close to rank with confidence. DFT often gives a metal weak moments that the real one lacks, so this one's may not be real.", "The ground state leaves out spin–orbit coupling, which is strong on Ru, and can change or remove the moments, and with them the order and any gap."]}, "run_times": {"this_property": ["r²SCAN single point with independent-particle optics (6 atoms, 10×10×10 k-mesh, 91 bands, k·p interpolation between the k-points, spin-polarised): 47 s on 16 vCPUs (AMD EPYC)."]}}